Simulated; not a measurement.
{"formula": "CaLaAgTe3", "space_group": "P2_1/m", "property": "point defect", "of": {"defect": "Pm on Ca's site"}, "method": {"name": "r²SCAN+rVV10 supercell at one k-point, searched from several starting structures in PBEsol, corrected for its size, and set against HSE06's band edges, with the 4f electrons of Pm held in the core, as many as Pm³⁺ has", "program": "VASP 6.6.1, with our DFT code for the band edges and the permittivity, and pydefect 0.10.1 for the correction", "known_error": "This sort of defect wasn't checked systematically, but donors' levels deeper than 0.1 eV were 0.4 eV from measured ones on average, and anion vacancies' 0.6 eV; any level at which the 4f shell of Pm gains or loses an electron is missing, and so is any charge that needs one; formation energies were 0.5 eV off for Schottky and Frenkel pairs, nearly all in halides, and a like calculation of neutral oxygen vacancies was 0.8 eV off."}, "notes": ["Charges from +1 to −1 were calculated, in a supercell of 48 atoms whose images lie 11.7 Å apart. There, at one mean-value k-point, away from Γ, VASP relaxed ten defect structures with PBEsol, and then, with r²SCAN+rVV10, the best at each charge that the defect held. A relaxation stops, often at its first step in the second functional, once it is predicted to gain under 4 meV more in the first or 8 meV in the second, and that gain is counted. One that runs out of steps may have up to 50 meV left. The size correction (after Kumagai and Oba) uses a static permittivity of 12.6 to 17.5 by axis.", "Only the nearest neighbours are listed, so longer bonds may be left out.", "The remaining notes are on the crystal's structure and ground state.", "r²SCAN+rVV10 puts Cu's and Ag's filled d levels too high, so such a compound's gap is typically 0.6 to 1.1 eV too narrow, and can close.", "With spin–orbit coupling a gap in r²SCAN+rVV10 is usually too narrow, so it needn't be nearer the real one than the gap without."], "structure": {"cell": {"a": 8.944, "b": 4.37, "c": 9.805, "beta": 102.97}, "sites": [["Ag", "2e", 0.0803, 0.25, 0.0794], ["Ca", "2e", 0.6685, 0.25, 0.6651], ["La", "2e", 0.1865, 0.25, 0.7419], ["Te", "2e", 0.0867, 0.25, 0.3697], ["Te", "2e", 0.5815, 0.25, 0.3374], ["Te", "2e", 0.7459, 0.25, 0.9963]], "relaxed_in": "r²SCAN+rVV10", "starting_structure": "a calculated one from the Alexandria database"}, "values": {"host_band_gap_eV": 1.25, "stable_charges": [1, 0], "transition_levels": [{"charges": "+1/0", "above_valence_band_eV": 1.23, "below_conduction_band_eV": 0.02, "kind": "shallow donor"}], "formation_energy_with_fermi_level_at_valence_band_top_eV": {"+1": -0.69, "0": 0.54}, "formation_energy_with_fermi_level_in_mid_gap_eV": -0.06, "growth_for_these_energies": {"favours_the_defect": "most", "chemical_potentials_from_elements_at_0_K_eV": {"Pm": -3.8, "Ca": -3.5}, "in_equilibrium_with": ["the phases into which the crystal would decompose, in its place", "solid CaTe from the Materials Project", "solid LaTe₂ from the Materials Project", "solid La₆Te₁₁ from our own calculations", "solid Pm₂Te₃ (structure by analogy)"]}}, "ground_state": {"method": "r²SCAN+rVV10", "program": "our DFT code", "energy_above_hull_meV_per_atom": 21, "magnetic_order": "none"}, "notes_on_the_results": {"notes": ["Aligned by the mean electrostatic potential, HSE06's valence-band top lies 0.23 eV below r²SCAN+rVV10's, and its conduction-band bottom 0.07 eV above r²SCAN+rVV10's, whose gap is 0.95 eV with the supercell's settings. These values leave out spin–orbit coupling, which narrows the ground state's gap by 0.20 eV. Unless it is said below, a deep level stays put while those edges move, so its depth changes by that edge's shift.", "The level (+1/0) is shallow: no deeper state of its electron was found by a search that began in PBEsol, and a hydrogen-like model with a calculated band mass of 0.41 free-electron masses binds it by roughly 0.025 eV.", "At a charge of +1, it has 6 Te at 3.10 to 3.15 Å and 2 Ag at 3.64 Å, where Ca had 6 Te at 3.12 to 3.17 Å and 2 Ag at 3.68 Å.", "These energies put the crystal 21 meV per atom above its competing phases of other formulas, which is within the functional's error, so it is taken as level with them, which narrows the chemical potentials' range or fixes them.", "The 4f electrons of Pm are held in the core, so any band edge, level or trapping that they would bring is left out. Much of the conduction-band bottom lies on La, whose 4f levels r²SCAN+rVV10 misplaces, so the defect's levels are less sure than usual. At a charge of −1 the extra electrons spread widely from each of the search's usual starting structures that settled in PBEsol, whose conduction band lies too low. So four distorted starting structures were relaxed again at a k-point where that band lies 0.46 eV higher. None gave a settled structure with those electrons localised in the gap. A DX centre isn't ruled out.", "With the Fermi level less than 0.69 eV above the valence-band top its energy is below zero, so it would form until it had pushed the Fermi level back."]}, "run_times": {"this_property": ["Our DFT code, r²SCAN single point, 2 runs (12 atoms): 14 s (24 k-points) and 23 s (100 k-points) on 4 vCPUs (AMD EPYC).", "Our DFT code, r²SCAN single point with band energies, 2 runs (12 atoms, 72 k-points): 11 s (bands at 33 k-points) and 19 s (bands at 124 k-points) on 16 vCPUs (AMD EPYC).", "Our DFT code, r²SCAN single point with band energies, 2 runs (12 atoms): 15 s (48 k-points, bands at 4 k-points) and 20 s (72 k-points, bands at 22 k-points) on 4 vCPUs.", "Our DFT code, HSE06 single point with band energies (12 atoms, 48 k-points, bands at 3 k-points): 2.3 min on 32 vCPUs (Intel Xeon).", "Our DFT code, HSE06 single point (12 atoms, 48 k-points): 97 s on 32 vCPUs (Intel Xeon).", "Our DFT code, r²SCAN DFPT Γ-point phonons, permittivity and Born charges with their ground state (12 atoms, 72 k-points, further k-points of its own for the field's response): 1.9 min on 16 vCPUs (AMD EPYC).", "pydefect, finite-size charge corrections, 9 runs: 2 to 3 s each on 4 vCPUs, summing to 19 s.", "Its runs, timed or not, include those on the perfect crystal, and any on an element, but not those behind its hull of competing phases."]}}